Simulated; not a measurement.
{"series": "Knocking atoms off α-cristobalite SiO₂(101) with 4.9 F per nm², along the normal", "what_changes": "the kicked atoms", "about": "These values are gathered from the members' own records, and the series may have further members that aren't given here. A pair of members is compared in the methods that have both. The methods disagree on it if two put it in opposite orders, each by more than any stated margin, and it's otherwise too close to tell if one is within that margin. Signs are counted likewise. A percentage is null where the mean size is within the margin. Agreement between methods doesn't show that they're right.", "quantities": [{"quantity": "the least kick that takes it off, in eV", "methods_and_checks": ["Molecular dynamics in r²SCAN in VASP, on few k-points, with each threshold found to within 3%. Where surfaces are compared, each has one site, chosen for its few bonds to the host, and beside a foreign atom if any is. It needn't be the easiest site. A group's atoms all get the same velocity, and the threshold for a recoil of just one of them could be quite different. A sample was searched again in other functionals. Three thresholds in r²SCAN were checked against electron-beam damage. A threshold's largest part is the energy to free an atom, which was checked by 24 elements' cohesive energies, without zero-point or spin–orbit terms. In r²SCAN those are a mean of 0.36 eV (6%) off, and the differences between elements 0.51 eV (25%), of which 94% have the right sign. The three thresholds meet the marks that were set beforehand, and those differences miss theirs, of 20%. Neither check has a surface of this sort, so it's unchecked."], "members": [{"member": "F from atom 100, with 1 bond to Si", "r²SCAN": 8.18}, {"member": "O from atom 84, with 2 bonds to Si", "r²SCAN": 11.6}, {"member": "Si from atom 60, with 4 bonds to O", "note": "It probably has to squeeze past another atom.", "r²SCAN": 30.9}, {"member": "SiF from atom 80, with 3 bonds to O", "r²SCAN": 23.6}]}, {"quantity": "the frozen removal energy, in eV", "methods_and_checks": ["In VASP, on few k-points. The energy to take the kicked atoms far away with every atom frozen, theirs and the slab's, as single points on the r²SCAN structure. The slab and the free atoms are each neutral, and each the lowest that a few starting spins led to. The other methods start from r²SCAN's electronic states, and only rVV10 has long-range dispersion. Nothing relaxes, so it's more than a desorption energy. It can't be measured."], "members": [{"member": "F from atom 100, with 1 bond to Si", "r²SCAN": 7.06, "r²SCAN+rVV10": 7.1, "PBEsol": 7.38, "RPBE": 6.74, "HSE06": 6.93}, {"member": "O from atom 84, with 2 bonds to Si", "r²SCAN": 9.5, "r²SCAN+rVV10": 9.56, "PBEsol": 9.66, "RPBE": 8.74, "HSE06": 9.27}, {"member": "Si from atom 60, with 4 bonds to O", "r²SCAN": 21.6, "r²SCAN+rVV10": 21.75, "PBEsol": 21.97, "RPBE": 20.08, "HSE06": 21.54}, {"member": "SiF from atom 80, with 3 bonds to O", "r²SCAN": 16.16, "r²SCAN+rVV10": 16.32, "PBEsol": 16.26, "RPBE": 14.74, "HSE06": 16.02}], "agreement": {"margin": 0.1, "all methods": {"on_each_member's_sign": {"agree": 4, "disagree": 0}, "on_each_pair's_order": {"agree": 6, "disagree": 0}}, "r²SCAN+rVV10 against r²SCAN": {"on_each_member's_sign": {"agree": 4, "disagree": 0}, "on_each_pair's_order": {"agree": 6, "disagree": 0}, "mean_difference": 0.102, "mean_absolute_difference_as_percent_of_the_mean_size": 0.8, "mean_absolute_difference_in_changes_between_members_as_percent_of_their_mean_size": 0.9}, "PBEsol against r²SCAN": {"on_each_member's_sign": {"agree": 4, "disagree": 0}, "on_each_pair's_order": {"agree": 6, "disagree": 0}, "mean_difference": 0.237, "mean_absolute_difference_as_percent_of_the_mean_size": 1.7, "mean_absolute_difference_in_changes_between_members_as_percent_of_their_mean_size": 1.9}, "RPBE against r²SCAN": {"on_each_member's_sign": {"agree": 4, "disagree": 0}, "on_each_pair's_order": {"agree": 6, "disagree": 0}, "mean_difference": -1.01, "mean_absolute_difference_as_percent_of_the_mean_size": 7.4, "mean_absolute_difference_in_changes_between_members_as_percent_of_their_mean_size": 8.5}, "HSE06 against r²SCAN": {"on_each_member's_sign": {"agree": 4, "disagree": 0}, "on_each_pair's_order": {"agree": 6, "disagree": 0}, "mean_difference": -0.14, "mean_absolute_difference_as_percent_of_the_mean_size": 1.0, "mean_absolute_difference_in_changes_between_members_as_percent_of_their_mean_size": 1.0}}}]}